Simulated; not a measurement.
{"formula": "GdAg2InO4", "space_group": "P-3m1", "property": "altermagnetism and spin splitting", "method": {"name": "r²SCAN", "program": "dft", "known_error": "Its classing of a given order agreed with a second analysis for all 137 antiferromagnets in our tests, so it is as sure as the calculated order and structure."}, "notes": ["These values belong to the calculated collinear order, which may well not be the real one, and another order would have others.", "The remaining notes are on the crystal's structure and ground state.", "The gap of an oxide of Zn, Cd, In or tetravalent Sn in r²SCAN is often half the real one.", "r²SCAN can choose the wrong magnetic order, or give one to a crystal that really has none."], "structure": {"cell": {"a": 3.438, "c": 12.526}, "sites": [["Ag", "2d", "1/3", "2/3", 0.2541], ["Gd", "1a", 0, 0, 0], ["In", "1b", 0, 0, 0.5], ["O", "2d", "1/3", "2/3", 0.0896], ["O", "2d", "1/3", "2/3", 0.42]], "relaxed_in": "r²SCAN", "starting_structure": "a calculated one from the Open Quantum Materials Database"}, "values": {"is_altermagnet": false, "largest_spin_moment_within_a_sphere_μB": 6.83}, "ground_state": {"method": "r²SCAN", "program": "dft", "energy_above_hull_meV_per_atom": 37, "magnetic_order": "antiferromagnetic"}, "notes_on_the_results": {"notes": ["In the calculated order, spins are opposed in 2/3 of the Gd–Gd pairs at 3.44 Å. The real crystal's pattern can be another.", "It isn't an altermagnet, since a translation takes one spin's atoms to the other's, which makes the two spins' bands the same at every k-point. None of the orders that were searched is one."]}}